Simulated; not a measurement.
{"formula": "LiPaVO5", "space_group": "C2/c", "property": "Bader charges", "method": {"name": "r²SCAN, with Bader's analysis of the density", "program": "our DFT code", "known_error": "In our tests on over 100 crystals, our DFT code's and VASP's mean charges of an element differed by 0.01 e in the median, and by about 0.3 e at most, in perchlorates, where our DFT code's match a calculation with all the electrons."}, "notes": ["Sites are numbered by element in the order of the structure's list, and are given only where an element's atoms differ by 0.05 e or more.", "A Bader charge is not an oxidation state: in a salt it's usually smaller, and in an alloy it also counts how the atoms share the space.", "Our own script averages the atoms' charges, and gives any maximum of the density on a bond between two like atoms of a non-metal or metalloid to those atoms.", "The values leave out spin–orbit coupling.", "The remaining notes are on the crystal's structure and ground state.", "Few compounds of Pa have been made, so a missing competing phase is likelier than usual.", "r²SCAN can choose the wrong magnetic order, or give one to a crystal that really has none."], "caution": "The crystal's structure or ground state is in some doubt; see the notes after the results.", "structure": {"cell": {"a": 8.289, "b": 8.486, "c": 8.085, "beta": 121.85}, "sites": [["Li", "4e", 0, 0.3184, 0.25], ["Pa", "4a", 0, 0, 0], ["V", "4e", 0, 0.6338, 0.25], ["O", "4e", 0, 0.0887, 0.25], ["O", "8f", 0.0034, 0.2489, 0.9321], ["O", "8f", 0.1891, 0.4934, 0.3345]], "relaxed_in": "r²SCAN", "starting_structure": "a calculated one from the Alexandria database"}, "values": {"mean_charges_e": {"Li": 0.91, "Pa": 3.02, "V": 2.12, "O": -1.21}, "charges_of_unlike_sites_e": {"O1": -1.27, "O2": -1.18, "O3": -1.21}, "mean_basin_volumes_Å3": {"Li": 3.6, "Pa": 16.1, "V": 8.6, "O": 18.5}}, "ground_state": {"method": "r²SCAN", "program": "our DFT code", "energy_above_hull_meV_per_atom": 118, "magnetic_order": "ferromagnetic"}, "notes_on_the_results": {"notes": ["The remaining notes are on the crystal's structure and ground state.", "Without a U, the gap in r²SCAN of a compound with moments on an open d shell can be several times too narrow."]}, "run_times": {"this_property": ["Our DFT code, r²SCAN single point with Bader charges (16 atoms, 288 k-points, spin-polarised): 1.7 min on 16 vCPUs (Intel Xeon)."]}}